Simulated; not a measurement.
{"formula": "EuPt2InSi", "space_group": "P4/nmm", "property": "plasma frequency and Fermi velocity", "method": {"name": "r²SCAN", "program": "The DFT code and BoltzTraP2 26.3.1", "known_error": "In our tests on 28 metals, its plasma frequencies missed the measured ones by 13% in the median and were mostly too high, most of all in the magnets Fe and FeSn, at 1.7 and 2.6 times the measured."}, "notes": ["BoltzTraP2 interpolated the bands from 4329 irreducible k-points. The sums over the Fermi surface are at 300 K, without spin–orbit coupling. The plasma frequency is Drude's, unscreened. All electrons are taken to have one mean free path λ, which isn't calculated. Correlations that make electrons heavier are left out.", "These are the figures of the magnetic order that is given, and can change much with that order.", "The remaining notes are on the crystal's structure and ground state.", "r²SCAN puts Eu's filled 4f levels too high, which narrows the gap of a compound of divalent Eu or closes it, and its volume can be 5% too small.", "r²SCAN can choose the wrong magnetic order in a metal."], "structure": {"origin_choice": 2, "cell": {"a": 4.316, "c": 10.693}, "sites": [["Eu", "2c", 0.25, 0.25, 0.2353], ["Pt", "2a", 0.75, 0.25, 0], ["Pt", "2c", 0.25, 0.25, 0.6665], ["In", "2b", 0.75, 0.25, 0.5], ["Si", "2c", 0.25, 0.25, 0.8866]], "relaxed_in": "r²SCAN", "starting_structure": "a calculated one from the Open Quantum Materials Database"}, "values": {"plasma_frequency_eV": 3.94, "rms_fermi_velocity_1e5_m_per_s": 4.06, "resistivity_times_mean_free_path_1e-16_ohm_m2": 13.7, "lowest_plasma_frequency_eV": 3.17, "highest_plasma_frequency_eV": 4.27, "resistivity_times_mean_free_path_along_best_axis_1e-16_ohm_m2": 11.7, "resistivity_times_mean_free_path_along_worst_axis_1e-16_ohm_m2": 20.4}, "ground_state": {"method": "r²SCAN", "program": "dft", "energy_above_hull_meV_per_atom": 0, "magnetic_order": "antiferromagnetic"}, "notes_on_the_results": {"notes": ["The plasma frequency is 4.27 eV in the ab plane and 3.17 along c, with a root mean square of 3.94. On their own k-mesh, these sums have 0.72 states per eV and atom at the Fermi level.", "The resistivity times λ is 11.7 × 10⁻¹⁶ Ω m² in the ab plane and 20.4 along c, with a harmonic mean of 13.7.", "The remaining notes are on the crystal's structure and ground state.", "Spin–orbit coupling takes the ground state's density of states at the Fermi level from 0.73 to 0.88 per eV per atom."]}, "run_times": {"this_property": ["r²SCAN single point with band energies, 29 runs (20 atoms, 216 k-points, spin-polarised): from 52 s (bands at 105 k-points) to 5.8 min (bands at 309 k-points) on 16 vCPUs, summing to 73 min.", "BoltzTraP2, band interpolation and Boltzmann transport, 5 runs (20 atoms, 48 bands): from 9 s (50 irreducible k-points) to 30 s (1,573 irreducible k-points) on 4 vCPUs (Intel Xeon), summing to 74 s.", "BoltzTraP2, band interpolation and Boltzmann transport (20 atoms, 48 bands, 4,329 irreducible k-points): 1.9 min on 32 vCPUs (AMD EPYC).", "Together these used 20 vCPU-hours."]}}